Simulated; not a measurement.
{"formula": "Eu2HoTaO6", "space_group": "P2_1/c", "property": "refractive index and optical absorption", "method": {"name": "r²SCAN by independent particles, moved to HSE06's gap, without excitons, local fields, phonons or spin–orbit coupling", "program": "our DFT code", "known_error": "We have no test on magnets or with 4f electrons held in the core, and in our tests on 54 other crystals with direct gaps over 1.2 eV, it missed the refractive index measured below the gap by 3% on average."}, "notes": ["Spin–orbit coupling, which is left out, may change the gap and this spectrum.", "Spin–orbit coupling, which is left out, may lower the onsets.", "The onsets share the error of HSE06's gap. In our tests on three rock-salt chalcogenides of divalent europium, HSE06's gap was 1 to 1.5 eV narrower than the measured one, and we have no test on its other compounds.", "The remaining notes are on the crystal's structure and ground state.", "Ho is calculated as trivalent, with its 4f electrons held in the core, so their moment and levels are left out. Its PAW file is pslibrary's, regenerated with an added f projector that was set by agreement with VASP.", "r²SCAN can make the volume of a compound of divalent Eu 5% too small.", "r²SCAN puts europium's filled 4f states too high, so the real gap may be much wider than r²SCAN's.", "r²SCAN can choose the wrong magnetic order, or give one to a crystal that really has none."], "caution": "Some of these results are doubtful; see the notes after them.", "values": {"refractive_index_at_long_wavelengths": 2.26, "electronic_permittivity": 5.09, "refractive_index_at_589_nm": 2.77, "refractive_index_at_589_nm_by_polarisation": {"perpendicular to the bc plane": 2.64, "along c": 2.81, "along b": 2.87}, "birefringence_at_long_wavelengths": 0.051, "birefringence_at_589_nm": 0.224, "abbe_number": null, "onset_of_direct_absorption_at_1_per_μm_eV": 2.14, "onset_above_band_gap_eV": 0.05, "onset_of_direct_absorption_at_10_per_μm_eV": 2.28, "direct_absorption_at_589_nm_per_μm": 0, "efficiency_of_an_ideal_solar_cell_0.5_μm_thick_by_direct_absorption_percent": 18.5}, "structure": {"cell": {"a": 5.75, "b": 5.871, "c": 9.983, "beta": 124.93}, "sites": [["Eu", "4e", 0.2621, 0.0456, 0.7497], ["Ho", "2a", 0, 0, 0], ["Ta", "2d", 0.5, 0, 0.5], ["O", "4e", 0.1738, 0.0275, 0.2649], ["O", "4e", 0.2694, 0.6962, 0.0464], ["O", "4e", 0.3582, 0.2233, 0.0509]], "relaxed_in": "r²SCAN", "starting_structure": "a calculated one from the Materials Project"}, "ground_state": {"method": "r²SCAN", "program": "our DFT code", "energy_above_hull_meV_per_atom": 0, "magnetic_order_without_the_4f_moments_of_Ho": "antiferromagnetic"}, "notes_on_the_results": {"notes": ["Every transition is moved up by 1.50 eV, which makes the least direct gap 2.11 eV, as in HSE06. The band gap in HSE06 is 2.09 eV, and without phonons nothing is absorbed between the two.", "The transition across r²SCAN's least direct gap, at Γ, is weak: its Kane energy 2|p|²/m is 0.05 eV, as a mean over polarisations. That is summed over the 4 transitions within about 0.03 eV of the lowest. No transition at that point up to 3.0 eV higher has a mean Kane energy of 1 eV.", "The polarisations' onsets lie close together: their spread, from where one reaches 1 per μm to where all do, is 0.05 eV.", "Up to 9 eV, the mean ε₂, smoothed, has peaks of 5.0 at 2.7 eV, 1.6 at 4.4 eV and 5.9 at 7.6 eV.", "The mean index rises by 0.0714 from 656 to 486 nm, for an Abbe number of 25.0, which doesn't count, since the crystal absorbs at or near those wavelengths.", "Sunlight (AM1.5G) offers 12.8 mA/cm² above the band gap of 2.09 eV, of which a film 500 nm thick on a mirror, with no reflection at its front, absorbs 11.3. With only the radiative loss of a perfect absorber with that gap, a film's efficiency would be 18.5%. That is as uncertain as the absorption near the edge.", "The shift exceeds the gap that it corrects, so the strength of the absorption near the edge is uncertain. Where that absorption is strong, the index is uncertain too, even at long wavelengths. In a magnet one shift for all transitions is crude, and those within an ion's own shell, which colour many such crystals, are missing. The 4f electrons of Ho are held in the core, so every transition from or to them is missing, and the real crystal can absorb light below these onsets. r²SCAN misplaces the f levels of Eu, so the transitions from or to them are unreliable.", "The remaining notes are on the crystal's structure and ground state.", "Learned potentials relaxed some other structures of this formula and put them higher, and DFT didn't calculate them, so one may still be lower.", "Going by its formulas, the lowest mixture of competing phases holds more trivalent Eu than the crystal does. r²SCAN binds that ion too weakly, and so puts the crystal too low against that mixture.", "A further run in VASP shows that spin–orbit coupling may open, close or invert a gap in the ground state."]}, "run_times": {"this_property": ["Our DFT code, HSE06 single point with band energies (20 atoms, 30 k-points, bands at 6 k-points, spin-polarised): 7.6 min on 16 vCPUs (AMD EPYC).", "Our DFT code, r²SCAN single point with independent-particle optics, 2 runs (20 atoms, 150 k-points, spin-polarised): 2.2 min (1 k-point for the optics, 94 empty bands) and 25 min (128 empty bands) on 16 vCPUs (AMD EPYC).", "Together these used 9.4 vCPU-hours."]}}